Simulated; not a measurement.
{"formula": "ZrP2", "space_group": "P4/nmm", "property": "electric field gradients and quadrupole couplings", "method": {"name": "r²SCAN", "program": "dft", "known_error": "In our tests on 74 crystals, 83 quadrupole couplings of various elements lay typically 10% from the measured ones, and within 25% four times in five, though small ones can be far off."}, "notes": ["The gradients are for atoms at rest. Vzz is the tensor's principal value of largest size. A coupling is the size of eQVzz/h, for the isotope's tabulated quadrupole moment Q (Stone, IAEA, INDC(NDS)-0833, 2021). A site's number counts its element's sites in the structure's order."], "caution": "Some of these results are doubtful; see the notes after them.", "values": {"sites": {"Zr": {"Vzz_1e21_V_per_m2": 2.02, "asymmetry": 0.0, "Vzz_axis": "along c (towards a neighbouring P)", "isotope": "91Zr", "quadrupole_coupling_size_MHz": 8.59, "highest_NQR_line_MHz": 2.58}, "P1": {"Vzz_1e21_V_per_m2": -9.83, "asymmetry": 0.0}, "P2": {"Vzz_1e21_V_per_m2": 1.28, "asymmetry": 0.0}}}, "structure": {"origin_choice": 2, "cell": {"a": 3.567, "c": 7.968}, "sites": [["Zr", "2c", 0.25, 0.25, 0.2671], ["P", "2a", 0.75, 0.25, 0], ["P", "2c", 0.25, 0.25, 0.6163]], "relaxed_in": "r²SCAN", "starting_structure": "a calculated one from the Alexandria database"}, "ground_state": {"method": "r²SCAN", "program": "dft", "energy_above_hull_meV_per_atom": 39, "magnetic_order": "none"}, "notes_on_the_results": {"notes": ["At P1 and P2, a coarser mesh of k-points may change the gradient by up to a quarter, or by 0.04 × 10²¹ V/m² where it is small.", "The remaining notes are on the crystal's structure and ground state.", "The crystal lies 39 meV per atom above another structure of this formula, a measured one (COD 8104001) in space group Pnma."]}, "run_times": {"this_property": ["r²SCAN single point with electric field gradients (6 atoms, 3,888 k-points): 9 s on 16 vCPUs (Intel Xeon).", "r²SCAN single point with electric field gradients (6 atoms, 1,800 k-points): 13 s on 4 vCPUs (Intel Xeon).", "Together these used 3.3 vCPU-minutes."]}}